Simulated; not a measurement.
{"formula": "Tb4PdGa12", "space_group": "Im-3m", "property": "Bader charges", "method": {"name": "r²SCAN, with Bader's analysis of the density", "program": "our DFT code", "known_error": "In our tests on ten compounds of lanthanides with 4f in the core, our DFT code's charge on the lanthanide was 0.03 to 0.08 e higher than VASP's, and no other element's differed by more."}, "notes": ["Sites are numbered by element in the order of the structure's list, and are given only where an element's atoms differ by 0.05 e or more.", "A Bader charge is not an oxidation state: in a salt it's usually smaller, and in an alloy it also counts how the atoms share the space.", "Our own script averages the atoms' charges, and gives any maximum of the density on a bond between two like atoms of a non-metal or metalloid to those atoms.", "Electrons between the atoms, as in an electride, count as an atom's unless the density has a maximum there.", "The remaining notes are on the crystal's structure and ground state.", "Tb is calculated as trivalent, with its 4f electrons held in the core, so their moment and levels are left out. Its PAW file is pslibrary's, regenerated with an added f projector that was set by agreement with VASP."], "structure": {"cell": {"a": 8.578}, "sites": [["Tb", "8c", 0.25, 0.25, 0.25], ["Pd", "2a", 0, 0, 0], ["Ga", "12d", 0.25, 0, 0.5], ["Ga", "12e", 0.2975, 0, 0]], "relaxed_in": "r²SCAN", "starting_structure": "a calculated one from the Materials Project"}, "values": {"mean_charges_e": {"Tb": 1.41, "Pd": -0.84, "Ga": -0.4}, "charges_of_unlike_sites_e": {"Ga1": -0.45, "Ga2": -0.35}, "mean_basin_volumes_Å3": {"Tb": 17.1, "Pd": 20.7, "Ga": 18.9}}, "ground_state": {"method": "r²SCAN", "program": "our DFT code", "energy_above_hull_meV_per_atom": 0, "magnetic_order_without_4f_moments": "none"}, "run_times": {"this_property": ["Our DFT code, r²SCAN single point with Bader charges (17 atoms, 7×7×7 k-mesh): 43 s on 4 vCPUs (AMD EPYC)."]}}